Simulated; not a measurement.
{"formula": "BaInNpBr6", "space_group": "P-31c", "property": "Bader charges", "method": {"name": "r²SCAN+U (U = 1 eV on Np), with Bader's analysis of the density", "program": "our DFT code", "known_error": "In our tests on over 100 crystals, our DFT code's and VASP's mean charges of an element differed by 0.01 e in the median, and by about 0.3 e at most, in perchlorates, where our DFT code's match a calculation with all the electrons."}, "notes": ["A Bader charge is not an oxidation state: in a salt it's usually smaller, and in an alloy it also counts how the atoms share the space.", "Our own script averages the atoms' charges, and gives any maximum of the density on a bond between two like atoms of a non-metal or metalloid to those atoms.", "The values leave out spin–orbit coupling.", "The remaining notes are on the crystal's structure and ground state.", "The ground state's moments on neptunium are the spins alone, without the orbital moments that spin–orbit coupling brings. The real moments on neptunium, and their order, may be quite different, or they may vanish.", "r²SCAN+U can choose the wrong magnetic order, or give one to a crystal that really has none."], "caution": "The crystal's structure or ground state is in some doubt; see the notes after the results.", "values": {"mean_charges_e": {"Ba": 1.59, "In": 0.79, "Np": 2.0, "Br": -0.73}, "mean_basin_volumes_Å3": {"Ba": 29.2, "In": 34.0, "Np": 22.4, "Br": 45.0}}, "structure": {"cell": {"a": 8.086, "c": 13.142}, "sites": [["Ba", "2c", "1/3", "2/3", 0.25], ["In", "2b", 0, 0, 0], ["Np", "2d", "2/3", "1/3", 0.25], ["Br", "12i", 0.0292, 0.3695, 0.6274]], "relaxed_in": "r²SCAN+U (U = 1 eV on Np)", "starting_structure": "a calculated one from the Alexandria database"}, "ground_state": {"method": "r²SCAN+U", "program": "our DFT code", "energy_above_hull_meV_per_atom": 71, "magnetic_order": "ferromagnetic", "kind_of_order_is_decided_in_this_method": false}, "notes_on_the_results": {"notes": ["The basins leave out 4% of the cell, where the density is under 0.001 electrons per bohr³.", "The remaining notes are on the crystal's structure and ground state.", "The magnetic order is undecided, since the lowest states are too close to rank with confidence. The spins lie 8.1 Å or more apart and hardly couple, so they would be paramagnetic at all but the lowest temperatures.", "The gap depends on the order: in r²SCAN+U and on the same k-points, another state, with opposed spins and no net moment, has a gap that is 0.08 eV wider."]}, "run_times": {"this_property": ["Our DFT code, r²SCAN+U single point with Bader charges (18 atoms, 75 k-points, spin-polarised): 42 s on 16 vCPUs (Intel Xeon)."]}}